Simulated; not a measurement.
{"formula": "YPd4Al8", "space_group": "I4/mmm", "property": "electric field gradients and quadrupole couplings", "method": {"name": "r²SCAN", "program": "dft", "known_error": "In our tests on 74 crystals, 83 quadrupole couplings of various elements lay typically 10% from the measured ones, and within 25% four times in five, though small ones can be far off."}, "notes": ["The gradients are for atoms at rest. Vzz is the tensor's principal value of largest size. A coupling is the size of eQVzz/h, for the isotope's tabulated quadrupole moment Q (Stone, IAEA, INDC(NDS)-0833, 2021). A site's number counts its element's sites in the structure's order."], "caution": "Some of these results are doubtful; see the notes after them.", "structure": {"cell": {"a": 8.79, "c": 5.393}, "sites": [["Y", "2a", 0, 0, 0], ["Pd", "8f", 0.25, 0.25, 0.25], ["Al", "8i", 0.3484, 0, 0], ["Al", "8j", 0.2789, 0.5, 0]], "relaxed_in": "r²SCAN", "starting_structure": "a calculated one from the Alexandria database"}, "values": {"sites": {"Y": {"Vzz_1e21_V_per_m2": 1.78, "asymmetry": 0.0}, "Pd": {"Vzz_1e21_V_per_m2": null}, "Al1": {"Vzz_1e21_V_per_m2": 2.52, "asymmetry": 0.3, "Vzz_axis": "along c", "isotope": "27Al", "quadrupole_coupling_size_MHz": 8.92, "highest_NQR_line_MHz": 2.63}, "Al2": {"Vzz_1e21_V_per_m2": 1.86, "asymmetry": 0.91, "Vzz_axis": "at right angles to c", "isotope": "27Al", "quadrupole_coupling_size_MHz": 6.58, "highest_NQR_line_MHz": 1.77}}}, "ground_state": {"method": "r²SCAN", "program": "dft", "energy_above_hull_meV_per_atom": 38, "magnetic_order": "none"}, "notes_on_the_results": {"notes": ["In 10²¹ V/m², Vzz comes out as −5.88 (asymmetry 0.53) at Pd. That isn't given as a value, since it's what is left of large parts that cancel, on which our codes have disagreed.", "By Löwdin's projections, Al1's p orbital along the axis of Vzz holds 0.63 electrons, and the two across it 0.80 each on average; Al2's p orbital along the axis of Vzz holds 0.68 electrons, and the two across it 0.81 each on average. These counts move charge from anions to cations, so they compare only between sites with like neighbours, and to about 0.03 electron. So small an imbalance says little about the gradient.", "At Y, a coarser mesh of k-points may change the gradient by up to a quarter, or by 0.04 × 10²¹ V/m² where it is small.", "Where the asymmetry is near 1, Vzz's sign and axis say little."]}, "run_times": {"this_property": ["r²SCAN single point with electric field gradients (13 atoms, 1,215 k-points): 6 s on 16 vCPUs (AMD EPYC).", "r²SCAN single point with electric field gradients (13 atoms, 500 k-points): 15 s on 4 vCPUs (AMD EPYC).", "r²SCAN single point (13 atoms, 500 k-points): 13 s on 4 vCPUs (AMD EPYC).", "Together these used 3.5 vCPU-minutes."]}}